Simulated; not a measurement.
{"formula": "BiSb3S6", "space_group": "P2_1/m", "property": "Seebeck coefficient against doping and temperature", "of": {"carriers": "electrons"}, "method": {"name": "Boltzmann equation at a constant relaxation time, on r²SCAN's bands with spin–orbit coupling and without rVV10", "program": "The DFT code and BoltzTraP2 26.3.1", "known_error": "In our tests on 18 doped crystals with gaps under 1 eV in r²SCAN, it missed 76 measured coefficients by 24 μV/K in the median, and nine in ten by under 100. Our checks add no k-points between the lines that a note describes, so a value can occasionally be off by several times what they show, above all where many bands cross near an edge, as in a supercell."}, "notes": ["Each mass is that of one parabolic band with as many electrons and the same conductivity or Seebeck coefficient. Those are of the electrons alone, and count the undoped crystal's own among them.", "The values without an axis are for grains of all orientations side by side. In so low a symmetry the axes are the conductivity's principal ones, which are found anew at each doping and temperature.", "While one sign of carrier conducts, the coefficient depends on how the relaxation time changes with energy, and not on its length. The second set of values has scattering in proportion to the density of states, which in doped crystals missed measurements by more, nearly always falling short, and sometimes had the wrong sign.", "The highest power factor is sought among the dopings of 10¹⁷ to 10²¹ per cm³ that give the coefficient the carriers' own sign, and leave the Fermi level within 0.5 eV of the gap.", "Doping only moves the Fermi level in the static crystal's bands, which is crude at 10²¹ per cm³. Phonon drag and polarons are left out, and whether the crystal can be so doped or so heated isn't calculated.", "The remaining notes are on the crystal's structure and ground state.", "Without spin–orbit coupling, a narrow gap in r²SCAN+rVV10 of a compound of Sb, Te, Hg or Tl can be too wide as well as too narrow.", "With spin–orbit coupling a gap in r²SCAN+rVV10 is usually too narrow, so it needn't be nearer the real one than the gap without."], "caution": "Some of these results are doubtful; see the notes after them.", "structure": {"cell": {"a": 11.314, "b": 3.868, "c": 11.591, "beta": 100.21}, "sites": [["Bi", "2e", 0.1803, 0.25, 0.0144], ["Sb", "2e", 0.3419, 0.25, 0.4112], ["Sb", "2e", 0.5783, 0.25, 0.1589], ["Sb", "2e", 0.9665, 0.25, 0.6916], ["S", "2e", 0.1245, 0.25, 0.4525], ["S", "2e", 0.2715, 0.25, 0.7945], ["S", "2e", 0.62, 0.25, 0.4437], ["S", "2e", 0.6159, 0.25, 0.9572], ["S", "2e", 0.7844, 0.25, 0.7751], ["S", "2e", 0.9591, 0.25, 0.1152]], "relaxed_in": "r²SCAN+rVV10", "starting_structure": "a calculated one from the Alexandria database"}, "values": {"net_doping_per_cm3": [1e+18, 1e+19, 1e+20, 1e+21], "seebeck_coefficient_microvolt_per_K": {"300 K": [-430, -235, -77, -19], "600 K": [-515, -319, -139, -37], "900 K": [-463, -372, -187, -58]}, "seebeck_coefficient_with_scattering_by_density_of_states_microvolt_per_K": {"300 K": [-390, -196, -33, 46], "600 K": [-464, -267, -84, 36], "900 K": [-469, -315, -127, 20]}, "seebeck_coefficient_by_axis_microvolt_per_K": {"best conducting": {"300 K": [-434, -240, -86, -8], "600 K": [-527, -331, -153, -26], "900 K": [-486, -385, -199, -50]}, "second": {"300 K": [-425, -230, -65, -48], "600 K": [-496, -299, -110, -63], "900 K": [-434, -342, -152, -59]}, "third": {"300 K": [-421, -229, -55, -72], "600 K": [-500, -304, -124, -78], "900 K": [-389, -372, -196, -102]}}, "conductivity_over_relaxation_time_1e18_per_ohm_m_s": {"300 K": [0.065, 0.63, 5.2, 21], "600 K": [0.053, 0.52, 4.5, 19], "900 K": [0.057, 0.41, 3.6, 17]}, "conductivity_over_relaxation_time_by_axis_1e18_per_ohm_m_s": {"best conducting": {"300 K": [0.11, 1.1, 9.4, 49], "600 K": [0.096, 0.95, 8.6, 44], "900 K": [0.11, 0.8, 7.3, 38]}, "second": {"300 K": [0.065, 0.63, 4.8, 7.6], "600 K": [0.049, 0.47, 3.7, 7.7], "900 K": [0.047, 0.34, 2.7, 8.0]}, "third": {"300 K": [0.019, 0.18, 1.4, 6.5], "600 K": [0.014, 0.14, 1.1, 6.8], "900 K": [0.016, 0.11, 0.91, 6.0]}}, "undoped_seebeck_coefficient_microvolt_per_K": {"600 K": -469, "900 K": -288}, "undoped_seebeck_coefficient_with_scattering_by_density_of_states_microvolt_per_K": {"600 K": -716, "900 K": -457}, "undoped_seebeck_coefficient_by_axis_microvolt_per_K": {"best conducting": {"600 K": -525, "900 K": -332}, "second": {"600 K": -446, "900 K": -262}, "third": {"600 K": -230, "900 K": -98}}, "undoped_conductivity_over_relaxation_time_1e18_per_ohm_m_s": {"600 K": 0.0012, "900 K": 0.033}, "undoped_conductivity_over_relaxation_time_by_axis_1e18_per_ohm_m_s": {"best conducting": {"600 K": 0.0021, "900 K": 0.061}, "second": {"600 K": 0.0011, "900 K": 0.027}, "third": {"600 K": 0.00039, "900 K": 0.01}}, "undoped_carriers_of_each_sign_per_cm3": {"600 K": 1.8e+16, "900 K": 5.9e+17}, "fermi_level_above_the_conduction_band_bottom_eV": {"300 K": [-0.07, 0.0, 0.11, 0.4], "600 K": [-0.19, -0.07, 0.08, 0.37], "900 K": [-0.33, -0.17, 0.04, 0.33]}, "conductivity_mass_in_electron_masses": {"300 K": [0.44, 0.45, 0.54, 1.3], "600 K": [0.53, 0.54, 0.63, 1.4], "900 K": [0.68, 0.69, 0.77, 1.6]}, "seebeck_mass_in_electron_masses": {"300 K": [0.61, 0.6, 0.57, 0.63], "600 K": [0.59, 0.59, 0.59, 0.62], "900 K": [0.61, 0.61, 0.62, 0.65]}, "highest_power_factor_over_relaxation_time_1e10_W_per_m_K2_s": {"300 K": 4.1, "600 K": 8.8, "900 K": 13}, "doping_at_that_power_factor_per_cm3": {"300 K": 3e+19, "600 K": 7e+19, "900 K": 1e+20}, "seebeck_coefficient_at_that_power_factor_microvolt_per_K": {"300 K": -157, "600 K": -163, "900 K": -170}, "gap_of_these_bands_eV": 0.89}, "ground_state": {"method": "r²SCAN+rVV10", "program": "dft", "energy_above_hull_meV_per_atom": 22, "magnetic_order": "none"}, "notes_on_the_results": {"notes": ["The undoped crystal's own electrons and holes change the coefficient by 10 μV/K or more up to 10¹⁸ per cm³ at 900 K, and the second set's often at heavier doping and lower temperature too. Those values hang on the gap, and on giving electrons and holes the same relaxation time. r²SCAN usually makes a gap too narrow. HSE06 gives these bands a gap of 1.24 eV.", "The bands have a gap of 0.89 eV, against a gap of 1.02 eV without spin–orbit coupling.", "Within 0.3 eV of their bottom, the conduction bands have minima at a point near k = (0.17, 0, 0) (2 valleys) and at the zone-boundary point k = (0.5, 0, 0) (one valley, 0.20 eV higher). Here k is in the reciprocal axes of the conventional cell. Valleys with a barrier of under 15 meV between them count as one. Where two bands cross, the interpolation can make the crossing look like a valley.", "The sums count the calculated bands' states within 1.2 eV of the band edges, with BoltzTraP2's limit on the Fermi function's argument (fd._FD_XMAX) set to 60. For the second set, our script finds the mean squared velocity at each energy in bins of 0.005 meV, on up to eight randomly shifted k-meshes.", "BoltzTraP2 interpolated the bands from 375 k-points that symmetry leaves distinct, and misses further points near the edges by about 1 meV. The crystal's lattice planes lie up to 11.4 Å apart, so each k-point near a band edge was put on a line of 12 across the zone, at right angles to those planes. As a check, the sums were repeated with lines of half as many, and with a Fourier series that is smoother from one line to the next, each time with other random shifts. That changes the given tables of Seebeck coefficients and conductivities by 5% or less, with a coefficient's size taken as at least 86 μV/K and at most 500.", "The undoped values hang on the gap, and the coefficient above all on the assumption that electrons and holes have the same relaxation time. At 600 K they hold only for a perfect crystal, since a real one's defects can outnumber so few carriers. At 300 K so few carriers cross the gap that they aren't given."]}, "run_times": {"this_property": ["r²SCAN single point (20 atoms, 20 k-points): 11 s on 4 vCPUs (AMD EPYC).", "r²SCAN single point (20 atoms, 90 k-points): 12 s on 16 vCPUs (AMD EPYC).", "r²SCAN single point with band energies, 3 runs (20 atoms, 20 k-points): from 8 s (bands at 22 k-points) to 16 s (bands at 72 k-points) on 16 vCPUs (AMD EPYC), summing to 36 s.", "r²SCAN+SOC single point with band energies, 3 runs (20 atoms, 20 k-points): from 32 s (bands at 30 k-points) to 92 s (bands at 94 k-points) on 16 vCPUs (AMD EPYC), summing to 3.0 min.", "r²SCAN+SOC single point with band energies, 2 runs (20 atoms, 20 k-points): 4.1 min (bands at 107 k-points) and 4.7 min (bands at 108 k-points) on 16 vCPUs (Intel Xeon).", "BoltzTraP2, band interpolation and Boltzmann transport, 3 runs (20 atoms, 15 bands): from 8 s (375 irreducible k-points) to 12 s (291 irreducible k-points) on 4 vCPUs (AMD EPYC), summing to 29 s.", "BoltzTraP2, band interpolation and search for valleys (20 atoms, 15 bands, 166 irreducible k-points): 3 s on 4 vCPUs (AMD EPYC).", "Together these used 3.4 vCPU-hours."]}}